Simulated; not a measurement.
{"step": "AlH3(N(CH3)3)* → AlH2(N(CH3)3)* + H*", "covered_by": "CH2CHCH2*, 3 in the cell, or 3.0 a nm²", "face": "RhAl(110)", "about": "Part of a network of reactions for the thermal atomic layer deposition of RhAl on itself. The slab was cut from the crystal at rev-vdW-DF2's lattice (a = 2.990 Å), and is 6.4 Å thick, with its lowest 50% of atoms held and Al and Rh outermost. In rev-vdW-DF2 it had the lowest surface energy of 8 endings of 5 low-index faces that aren't polar, each in its smallest cell, at chemical potentials midway between those of the film's equilibria with its two neighbouring solids. In rev-vdW-DF2's tests of this slab with Cl, CO and an adatom, a finer k-mesh than the energies' moved an energy of adsorption by up to 0.04 eV (2.3%), a wider cell (where the site was the same) by 0.009 eV (0.5%), and more held layers by 0.06 eV (3.7%), where the percentages are of those energies' mean size.", "method": "Plane-wave PAW DFT in our DFT code. rev-vdW-DF2 made the structures and vibrations, from starts that learned potentials proposed, and r²SCAN+rVV10, optB88-vdW and RPBE are single points on those structures. optB88-vdW is close kin to rev-vdW-DF2, so their agreement shows little. RPBE has no dispersion, so it binds large fragments too weakly, to the slab and to each other. A star marks what is adsorbed. Energies are electronic, with no zero-point energy unless they say so. PET-MAD ran with D3 dispersion. The slab is Al32Rh32, with its lowest 32 atoms held, in a cell of 1.01 nm² by 25 Å, with a dipole correction. Its k-mesh is 2×2 shifted for structures and 3×3 for energies, which are extrapolated from a Gaussian smearing of 0.2 eV. Each energy had a search for lower electronic states. rev-vdW-DF2's also tested for a magnet, and the other methods have spin only where it found one. In a bond or a structure the slab's atoms are marked (s) and the layer's (l), and z is from the slab's highest atom under the layer alone. Atoms count as bonded within 1.22 times the sum of their covalent radii plus 0.1 Å, and hollows of different stacking aren't told apart. Wavenumbers are with the slab held still, so by the reduced mass the stretch of a bond to one of its atoms is too low, by up to about half where that atom is much the lighter. The layer is held still too, so the stretch of a heavy atom's bond to one of its light atoms can be several times too low. The layer's copies are spectators, and whatever the equation names is added to them. Every structure has that same count, which stay whole on the slab but are arranged anew, and its energy is taken against the layer alone, as its own search arranged it, which needn't be the lowest way. What is added can squeeze the spectators into the rest of a small cell, which can cost more than on a wide face at this coverage. Only a metal atom that is added, bare or in a complex, may bond to spectators, and not if one of its ligands is their like. Any other bond to one counts as another species, and so as another step. Whether such a layer would form, or last at a process's temperature, isn't tested here. Each reactant and product is at its lowest found, in a cell of its own with the whole layer. But AlH3(N(CH3)3)* was sought by landing the free molecule, so a lower form may lie behind a barrier. A path may pass through such a form, and the values still count from the given one.", "the_layer_alone_in_rev-vdW-DF2": {"copies_by_their_bonds": {"C to 1 Rh (×3)": 3}}, "search": "The learned potential PET-MAD began 18 scans and 40 guesses with the bonds half made, tried tops in 64 further arrangements of the spectators, and refined the lowest. DFT tried 3 of its lowest paths, and a lower one may exist. Moves between sites, of the spectators too, are taken to be faster than the step.", "known_errors": ["Against 15 barriers of small molecules on Ru, Rh, Ir and NiAl, derived from measurements (three are those of functionals that match molecular beams, one of them RPBE), the mean absolute error was 0.41 eV (46% of the mean size) in rev-vdW-DF2, 0.50 (55%) in r²SCAN+rVV10, 0.35 (39%) in optB88-vdW and 0.16 (18%) in RPBE. On average rev-vdW-DF2 put the 7 from the gas 0.56 eV (77%) too low, the 5 splittings on the surface 0.29 eV (31%) too low and the 3 recombinations 0.28 eV (22%) too high. In rev-vdW-DF2, 29 differences between them of over 0.2 eV (0.87 on average) were 58% off, and 86% had the right sign. So rev-vdW-DF2 missed our pass mark (0.2 eV and 25%, with differences under 50% off and 85% right in sign). RPBE met it. Trends between faces are barely tested. No measured case had a halogen, a precursor or a large ligand, or was on Mo or a silicide.", "In all 26 whole reactions that were checked against tabulated enthalpies (of metal halides, carbonyls and RuO₄), all four methods put the way from the gaseous precursor to the film too far uphill, by a mean 1.6 to 1.9 eV a molecule (47% to 57% of the mean size). Their spread doesn't show this error, and how it's shared among the steps is unknown.", "That check is of clean faces. Among spectators only two values were checked, water's binding among O on Ru and CO's barrier to burning among O on Rh (with 0.44 of a layer, against the measured 0.5), and the mean absolute error was 0.18 eV (20% of the mean size) in rev-vdW-DF2, 0.33 (37%) in r²SCAN+rVV10, 0.18 (21%) in optB88-vdW and 0.27 (30%) in RPBE. These are too few for a pass.", "A lower arrangement may exist. A fragment that is no step's reactant has seldom had such a start.", "Of 161 random states and tops on covered faces, a search twice as long from another seed found one lower by over 0.1 eV for 29 (18%), by 1.12 eV at most, and only a higher one for 25. It found one for 1 of the 2 that had none.", "In 14 random cases with no spin in the narrower cells, VASP's r²SCAN+rVV10 gave the saddles' heights over their two ends within 0.008 eV of this program's on average (1.0% of their mean size), and 0.04 eV at worst."], "outcome": "The top is a saddle that was converged on DFT's forces, with a negative curvature along its mode. DFT relaxations from its two sides gave the structures before and after it. Those could stop at 0.05 eV/Å, so either may be a shelf and no true minimum.", "top_above_the_reactants_eV": {"covered": {"rev-vdW-DF2": 0.21, "r²SCAN+rVV10": 0.22, "optB88-vdW": 0.24, "RPBE": 0.32, "range": "0.11 eV, 44% of their mean size (0.03 eV without RPBE)"}, "clean": {"rev-vdW-DF2": 0.06, "r²SCAN+rVV10": 0.07, "optB88-vdW": 0.08, "RPBE": 0.07}}, "top_above_the_free_molecule_eV": {"covered": {"rev-vdW-DF2": -2.11, "r²SCAN+rVV10": -2.54, "optB88-vdW": -1.99, "RPBE": -0.68, "range": "1.86 eV, 102% of their mean size (0.55 eV without RPBE)", "signs": "agree"}, "clean": {"rev-vdW-DF2": -3.11, "r²SCAN+rVV10": -3.56, "optB88-vdW": -2.95, "RPBE": -2.17}}, "rise_of_the_top_from_the_clean_face_eV": {"rev-vdW-DF2": 1.0, "r²SCAN+rVV10": 1.01, "optB88-vdW": 0.95, "RPBE": 1.49, "range": "0.54 eV, 49% of their mean size (0.06 eV without RPBE)", "signs": "agree"}, "entrance": "PET-MAD pressed the molecule through the layer onto the slab and lifted it off in several ways, and DFT relaxed only the highest point of the lowest one or two, with the height of its centre held and springs that keep its bonds from stretching far, which can raise it. A point whose layer then moved by over 0.8 Å is passed over, so the easiest way in may be lower. It lay 3.1 Å from the slab, and at -0.57 eV against the free molecule in rev-vdW-DF2. So no clear barrier over the gas was seen, but the potential may hide one further in. The layer moved by up to 0.4 Å in that relaxation, so a point further in may lie higher.", "rates": {"about": "By transition-state theory, at kT/h over the highest in free energy of the top and the two sides, with no tunnelling, diffusion or count of equivalent paths. Where two fragments meet, a constant is per site, and is to be multiplied by both coverages. The adsorbate's atoms vibrate harmonically on a rigid slab, with imaginary modes and those under 50 cm⁻¹ raised to that, which understates the entropy of what is loosely bound. They leave out the layer's own vibrations and the entropy of its arrangements. The products apart have no energy here, so no rise to them is counted.", "°C": [200, 300, 400], "forward": {"rev-vdW-DF2_zero_point_change_to_the_top_eV": -0.05, "rev-vdW-DF2_prefactor_over_the_top_at_300_°C_per_s": "6.1e+12", "log10_rate_constant_per_s": {"rev-vdW-DF2": [11.0, 11.3, 11.6], "r²SCAN+rVV10": [10.9, 11.3, 11.5], "optB88-vdW": [10.7, 11.1, 11.4], "RPBE": [9.8, 10.4, 10.8], "range": [1.2, 0.9, 0.8], "range_without_RPBE": [0.3, 0.2, 0.2]}}, "from_the_gas": {"about": "Of an ideal gas that is trapped at every collision, and then either leaves or takes this step, on 15 sites a nm². It assumes a free way to where the path begins, which may be a ready hole in the layer, so the real chance may be orders of magnitude lower.", "collisions_per_site_and_s_at_10_Pa": [8600.0, 7800.0, 7200.0], "log10_chance_per_collision_if_the_way_in_is_free": {"rev-vdW-DF2": [0.0, 0.0, 0.0], "r²SCAN+rVV10": [0.0, 0.0, 0.0], "optB88-vdW": [0.0, 0.0, 0.0], "RPBE": [0.0, 0.0, -0.2], "range": [0.0, 0.0, 0.2], "range_without_RPBE": [0.0, 0.0, 0.0]}}}, "in_rev-vdW-DF2": {"apart": {"AlH3(N(CH3)3)*": "Al to 1 Al and 2 Rh; H to 1 Rh (×2)", "H*": "H to 1 Al and 2 Rh"}, "along_the_path": {"before": {"eV_against_the_top_on_the_structures_mesh": -0.21, "parting_Al1–H16_Å": 1.86, "bonded": "Al to 1 Al and 2 Rh; H to 1 Rh (×2)"}, "top": {"eV_against_the_top_on_the_structures_mesh": 0.0, "parting_Al1–H16_Å": 2.68, "bonded": "Al to 1 Al and 2 Rh; H to 1 Al and 1 Rh; H to 1 Rh"}, "after": {"eV_against_the_top_on_the_structures_mesh": -0.04, "parting_Al1–H16_Å": 3.02, "bonded": "Al to 1 Al and 2 Rh; H to 1 Al and 2 Rh; H to 1 Rh"}}, "at_the_top": {"bonds_to_the_slab_Å": {"Al1–Rh(s)": [2.46, 2.54], "Al1–Al(s)": [2.77], "H16–Rh(s)": [1.69], "H16–Al(s)": [2.0], "H17–Rh(s)": [1.73]}, "own_bonds_Å": {"Al1–N6": 2.08, "C2–N6": 1.48, "N6–C7": 1.48, "N6–C11": 1.48, "Al1–H15": 1.63, "Al1–H17": 1.8}, "bader_charge_e": 0.5, "bader_charges_e": {"Al1": 2.06, "C2": 0.29, "N6": -1.12, "C7": 0.29, "C11": 0.28}, "work_function_eV": {"the_layer_alone": 3.93, "with_it": 2.61}, "wavenumbers_cm-1": "392i 51 76 94 118 151 174 242 249 274 289 295 357 381 410 434 498 566 589 700 812 982 992 1037 1074 1083 1090 1209 1228 1232 1384 1388 1406 1417 1424 1430 1431 1446 1447 1458 1569 1729 2918 2921 2926 3006 3009 3012 3044 3051 3055", "to_the_nearest_spectators_Å": ["H9–H(l) 2.00", "H8–H(l) 2.02", "H17–H(l) 2.08"], "structure_Å": "Al1 0.00 0.00 1.93; C2 0.40 0.21 4.83; H3 -0.66 0.48 4.87; H4 0.73 -0.20 5.79; H5 0.98 1.12 4.60; N6 0.62 -0.78 3.75; C7 2.05 -1.17 3.73; H8 2.66 -0.26 3.72; H9 2.26 -1.75 2.83; H10 2.31 -1.76 4.63; C11 -0.22 -1.98 4.01; H12 -1.28 -1.69 3.98; H13 0.02 -2.41 5.00; H14 -0.04 -2.72 3.22; H15 -1.19 0.84 2.65; H16 -1.61 -1.95 1.05; H17 1.41 1.11 1.70; Al(s) -1.43 1.10 -0.17; Rh(s) 1.25 1.04 -0.02; Rh(s) -0.47 -1.37 -0.05; Al(s) -3.05 -1.36 -0.20; H(l) 1.85 -3.68 2.45; H(l) 4.01 0.20 2.28; H(l) 2.15 2.85 2.56"}}, "doubts": ["Some of these results are doubtful; see the notes after them."], "notes_on_the_results": {"doubts": ["On PET-MAD 16 of 112 starts of AlH3(N(CH3)3)* on the clean face broke up, so it may split as it lands. Its state is only the lowest that stayed whole."]}, "run_times": ["a search for a fragment's layers with the learned potential PET-MAD (144 atoms): 6,071 s on 16 vCPUs (AMD EPYC).", "anneals by molecular dynamics, and relaxations with a learned potential, and not DFT (88 atoms): 100 s on one shared H100.", "relaxations with a learned potential, and not DFT (88 atoms): 2 s on one shared H100.", "rev-vdW-DF2 relaxation of a slab in our DFT code, 4 runs (88 atoms): 99 to 197 s each on 16 vCPUs (AMD EPYC).", "rev-vdW-DF2 single point on a slab in our DFT code, with a search for lower electronic states, 3 runs (88 to 105 atoms): 27 to 311 s each on 16 vCPUs (Intel Xeon).", "a search for a fragment's poses with the learned potential PET-MAD (81 atoms): 670 s on 16 vCPUs (AMD EPYC).", "a search for a step's saddles with the learned potential PET-MAD, 2 runs (81 to 105 atoms): 338 to 986 s each on 16 vCPUs (Intel Xeon).", "a search for a fragment's poses among spectators with the learned potential PET-MAD (105 atoms): 1,049 s on 16 vCPUs (AMD EPYC).", "rev-vdW-DF2 search for a saddle and its ends in our DFT code, with the learned potential PET-MAD choosing the steps (105 atoms): 1,420 s on 16 vCPUs (Intel Xeon).", "r²SCAN+rVV10 single point on a slab in our DFT code, with a search for lower electronic states, 2 runs (88 to 105 atoms): 136 to 167 s each on 16 vCPUs (AMD EPYC, Intel Xeon).", "optB88-vdW single point on a slab in our DFT code, with a search for lower electronic states, 2 runs (88 to 105 atoms): 46 to 56 s each on 16 vCPUs (AMD EPYC, Intel Xeon).", "RPBE single point on a slab in our DFT code, with a search for lower electronic states, 2 runs (88 to 105 atoms): 29 to 42 s each on 16 vCPUs (AMD EPYC).", "rev-vdW-DF2 force constants of an adsorbate by finite differences in our DFT code, 3 runs (105 atoms): 479 to 513 s each on 16 vCPUs (AMD EPYC, Intel Xeon)."]}